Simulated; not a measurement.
{"formula": "CaPdSn4", "space_group": "P2_1/m", "property": "orbital make-up of the electronic states", "method": {"name": "r²SCAN, with Löwdin's projections of the states", "program": "our DFT code", "known_error": "In our tests on 61 crystals, our DFT code and VASP agreed within 0.05 eV on a centre and 1 point on a share nine times in ten, but another choice of orbitals often changes a share by 10 to 60% of itself, and typically moves a centre by 0.1 eV, or by 0.3 for an early metal's d and 0.7 for a metal's p."}, "notes": ["Our DFT code projects the states on free atoms' orbitals, made orthogonal by Löwdin's method, and our own script averages over energy, so counts and shares are approximate.", "A shell's centre is the mean energy of the middle 80% of its filled states, over all its element's atoms, and its marks are the means around their 10% and 90% points. Its count includes its share of the bonds, so a formally empty shell has one too.", "Energies are from the Fermi level, and states are counted down to −12 eV, or −17 for Sn 5s and Sn 5p. A shell may have gaps between its marks, so its centre is a mean and needn't be a level. Weight in a distant band can pull a mark far out, and the centre too.", "Densities of states are of both spins, and are converged to about 5%, except beside narrow peaks and in dips. Those at the Fermi level are averaged over about 0.1 eV, so beside a steep edge they take in its tail.", "The rest of the states lies in shells that aren't named, such as most elements' outer s, or in no orbital, as between the atoms. Most metals' empty p shells aren't projected on, so their neighbours' counts and shares take in part of that weight.", "The empty d shell of Ca is projected on for the shares, and not for the counts.", "The d shell of Ca is wide enough to take in part of the neighbours' states, so its weight at the Fermi level can be too high.", "These states are calculated without spin–orbit coupling, which would split Sn 5p.", "The remaining notes are on the crystal's structure and ground state.", "r²SCAN puts grey tin, the reference for Sn, about 0.1 eV per atom too far below white tin, the metal (against the real difference in Mehl et al., arXiv:2010.07168). So a metal's formation energy can be about 0.1 eV too high for each Sn atom, as our fit to measured intermetallics also finds, with a wide scatter. That changes its energy above the hull only where elemental Sn is a competing phase."], "values": {"filled_shells": {"Pd 4d": {"electrons_per_atom": 9.3, "centre_eV": -3.83, "lower_mark_eV": -5.2, "upper_mark_eV": -2.3}, "Sn 5s": {"electrons_per_atom": 1.6, "centre_eV": -7.2, "lower_mark_eV": -10.0, "upper_mark_eV": -2.0}, "Sn 5p": {"electrons_per_atom": 2.7, "centre_eV": -3.25, "lower_mark_eV": -7.7, "upper_mark_eV": -0.7}}, "states_at_the_fermi_level_per_eV_per_atom": 0.43, "mean_states_per_eV_per_atom_in_ranges_from_the_fermi_level": {"−1.5 to 0 eV": 0.39, "−0.3 to 0 eV": 0.38, "0 to 0.3 eV": 0.47, "0 to 1.5 eV": 0.48}, "shares_at_the_fermi_level_percent": {"Sn 5p": 61, "Sn 5s": 15, "Ca 3d": 10, "Pd 4d": 8, "the rest": 6}, "states_at_the_fermi_level_per_eV_per_atom_of_its_element": {"Ca 3d": 0.27, "Pd 4d": 0.21, "Sn 5s": 0.096, "Sn 5p": 0.4}}, "structure": {"cell": {"a": 4.507, "b": 7.423, "c": 9.231, "beta": 103.63}, "sites": [["Ca", "2e", 0.3686, 0.25, 0.7476], ["Pd", "2e", 0.7109, 0.25, 0.4164], ["Sn", "2a", 0, 0, 0], ["Sn", "2e", 0.5582, 0.25, 0.117], ["Sn", "4f", 0.1895, 0.035, 0.3736]], "relaxed_in": "r²SCAN", "starting_structure": "a calculated one from the Alexandria database"}, "ground_state": {"method": "r²SCAN", "program": "our DFT code", "energy_above_hull_meV_per_atom": 86, "magnetic_order": "none"}, "notes_on_the_results": {"notes": ["Within 1.5 eV of the Fermi level the density of states, per eV and atom and averaged over about 0.1 eV, is highest (0.58) at +1.10 eV. Within 1.5 eV of the Fermi level it is lowest (0.34) at −1.20 eV."]}, "run_times": {"this_property": ["Our DFT code, r²SCAN single point with density of states, 2 runs (12 atoms, 160 k-points, 1,080-point k-mesh for the density of states): 45 to 72 s each on 16 vCPUs (AMD EPYC).", "Of these, the runs added for the analysis of the shells (methods run: r²SCAN) used 12 vCPU-minutes.", "Of these, the runs added for the analysis of the Fermi level (methods run: r²SCAN) used 19 vCPU-minutes.", "A calculation may also rest on runs that weren't added for it."]}}